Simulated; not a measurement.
{"formula": "V6WGe", "space_group": "Amm2", "property": "optical response and colour of a metal", "method": {"name": "r²SCAN", "program": "dft", "known_error": "In our tests on 21 metals, its reflectance near 633 nm missed the measured one by 4 percentage points in the median, but by 19 to 28 in copper, TiN and AuAl₂, and in an earlier test by 38 in VN."}, "notes": ["The spectrum is that of independent particles, without local fields or spin–orbit coupling. The free electrons' damping isn't calculated, but taken as 0.1 eV. The transitions between bands are smeared by 0.1 eV, and their lifetimes, which would smooth peaks and dips, are left out.", "A reflectance is a flat surface's at normal incidence, and the colour is that of its mirror reflection in daylight. They and ε are means over polarisations. The film is free-standing and has that mean ε, and the sunlight is AM1.5G. The sphere is far smaller than the wavelength, and a value for a range is a mean over photon energy. The dip is the lowest clear local minimum from 390 to 750 nm, and its place is only rough.", "The lowest plasmon is taken as the first energy at which ε₁ rises through zero with an ε₂ under 2, or under 5 if that zero is sharp. The strongest peak of energy loss can lie far higher. Over 8 eV ε₁ often grazes zero, so the plasmon can be many eV wide, and another zero could have counted. Its energy hasn't been tested against measurement."], "structure": {"cell": {"a": 4.26, "b": 6.008, "c": 8.511}, "sites": [["V", "2a", 0, 0, 0], ["V", "2b", 0.5, 0, 0.2553], ["V", "4d", 0, 0.2333, 0.2562], ["V", "4e", 0.5, 0.2471, 0.0058], ["W", "2a", 0, 0, 0.5127], ["Ge", "2b", 0.5, 0, 0.7562]], "relaxed_in": "r²SCAN", "starting_structure": "a calculated one from the Alexandria database"}, "values": {"unscreened_plasma_energy_of_free_electrons_eV": 3.51, "least_unscreened_plasma_energy_over_polarisations_eV": 2.94, "polarisation_of_plasmon_and_onset": "along b", "lowest_plasmon_eV": 21.9, "interband_onset_eV": null, "reflectance_percent": {"450 nm": 52, "550 nm": 51, "633 nm": 56, "650 nm": 56}, "permittivity_at_633_nm": {"ε1": 1.2, "ε2": 24}, "dip_in_reflectance": {"wavelength_nm": 520, "reflectance_percent": 51}, "interband_ε2": {"0.5 eV": 72, "0.75 eV": 62, "1 eV": 57, "1.25 eV": 46, "1.5 eV": 33, "2 eV": 24, "3 eV": 25, "5 eV": 12}, "colour_CIELAB": {"L*": 78, "a*": 3, "b*": 0, "C*": 3}, "sunlight_absorbed_by_an_opaque_piece_percent": 39, "daylight_through_a_10_nm_film_percent": 20, "width_of_hyperbolic_range_eV": 0.0, "absorption_of_a_small_sphere_in_water_um2_per_um3": {"400 to 700 nm": 10, "700 to 1350 nm": 3.8}, "mean_interband_ε2_from_800_to_2500_nm": 53}, "ground_state": {"method": "r²SCAN", "program": "dft", "energy_above_hull_meV_per_atom": 50, "magnetic_order": "none"}, "notes_on_the_results": {"notes": ["The free electrons' plasma energy is 3.51 eV (2.9 along a, 4.1 along b and 3.4 along c). The plasmon is given for light polarised along b, where the crystal conducts best. That polarisation's ε₁ first rises through zero at 0.66 eV, but with an ε₂ of 74 that is too damped to count as a plasmon. The lowest zero that is sharp, or has little loss, is the plasmon at 21.90 eV.", "Up to 8 eV, the mean ε₂ of the transitions between bands has a local peak of 27 at 3.4 eV. For light polarised along b, the ε₂ of the transitions between bands is already over 1 at 0.3 eV, the lowest energy that is looked at, so no onset is given. A clear window, in which it stays under 1 just above the plasmon, is looked for only where the plasmon lies under 5 eV.", "At 633 nm, depending on the polarisation, it reflects 57% along a, 54% along b and 57% along c, a contrast of 2 points by the unrounded values.", "The absorption of a small sphere of it in water has no strong, clear peak between 0.5 and 5 eV, but rises to 41 μm² per μm³ by 5 eV. The sphere's plasmon needs ε₁ near −3.5 and a small ε₂.", "From 0.86 eV to 1.16 eV, ε₁ is negative for one polarisation and positive for another, and that is the widest of several such stretches. But to count as hyperbolic it has to be larger in size than ε₂ in both, and no such range is 0.05 eV wide. Within that stretch it comes nearest at 1.00 eV, where ε is 11 + 58i along a, −8.5 + 61i along b and 3.1 + 55i along c."]}, "run_times": {"this_property": ["r²SCAN single point with independent-particle optics (8 atoms, 490 k-points, 245-point k-mesh for the optics, 124 bands, k·p interpolation between the k-points): 74 s on 4 vCPUs (AMD EPYC)."]}}